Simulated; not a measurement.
{"formula": "RuBrCl5", "space_group": "C2/c", "property": "orbital make-up of the electronic states", "method": {"name": "r²SCAN+rVV10, with Löwdin's projections of the states", "program": "our DFT code", "known_error": "In our tests on 61 crystals, our DFT code and VASP agreed within 0.05 eV on a centre and 1 point on a share nine times in ten, but another choice of orbitals often changes a share by 10 to 60% of itself, and typically moves a centre by 0.1 eV, or by 0.3 for an early metal's d and 0.7 for a metal's p."}, "notes": ["Our DFT code projects the states on free atoms' orbitals, made orthogonal by Löwdin's method, and our own script averages over energy, so counts and shares are approximate.", "A shell's centre is the mean energy of the middle 80% of its filled states, over all its element's atoms, and its marks are the means around their 10% and 90% points. Its count includes its share of the bonds, so a formally empty shell has one too.", "Energies are from the valence-band top, and states are counted down to −12 eV, or −17 for Br 4p and Cl 3p. A shell may have gaps between its marks, so its centre is a mean and needn't be a level. Weight in a distant band can pull a mark far out, and the centre too.", "The shares of the highest filled and the lowest empty state are means over any states that are degenerate with them. Those within 0.3 eV can differ, since a flatter band nearby can outweigh that state.", "The rest of the states lies in shells that aren't named, such as most elements' outer s, or in no orbital, as between the atoms. Most metals' empty p shells aren't projected on, so their neighbours' counts and shares take in part of that weight.", "These states are calculated without spin–orbit coupling, which would split Br 4p.", "The remaining notes are on the crystal's structure and ground state.", "Without a U, the gap in r²SCAN+rVV10 of a compound with moments on an open d shell can be several times too narrow.", "r²SCAN+rVV10 can choose the wrong magnetic order, or give one to a crystal that really has none."], "caution": "The crystal's structure or ground state is in some doubt; see the notes after the results.", "structure": {"cell": {"a": 11.275, "b": 7.883, "c": 8.486, "beta": 109.84}, "sites": [["Ru", "4a", 0, 0, 0], ["Br", "4b", 0, 0.5, 0], ["Cl", "4e", 0, 0.1375, 0.25], ["Cl", "8f", 0.0961, 0.2469, 0.9446], ["Cl", "8f", 0.1949, 0.105, 0.6329]], "relaxed_in": "r²SCAN+rVV10", "starting_structure": "a calculated one from the Alexandria database"}, "values": {"filled_shells": {"Ru 4d": {"electrons_per_atom": 6.3, "centre_eV": -3.08, "lower_mark_eV": -5.2, "upper_mark_eV": -0.4}, "Br 4p": {"electrons_per_atom": 4.9, "centre_eV": -2.04, "lower_mark_eV": -5.8, "upper_mark_eV": -0.5}, "Cl 3p": {"electrons_per_atom": 5.2, "centre_eV": -2.77, "lower_mark_eV": -5.2, "upper_mark_eV": -0.8}}, "shares_within_0.3_eV_of_the_valence_band_top_percent": {"Cl 3p": 46, "Ru 4d": 37, "Br 4p": 16, "the rest": 1}, "shares_within_0.3_eV_of_the_conduction_band_bottom_percent": {"Ru 4d": 60, "Cl 3p": 37, "Br 4p": 2, "the rest": 1}, "shares_of_the_highest_filled_state_percent": {"Ru 4d": 59, "Cl 3p": 37, "Br 4p": 2, "the rest": 2}, "shares_of_the_lowest_empty_state_percent": {"Ru 4d": 64, "Cl 3p": 34, "the rest": 2}}, "ground_state": {"method": "r²SCAN+rVV10", "program": "our DFT code", "energy_above_hull_meV_per_atom": 17, "magnetic_order": "antiferromagnetic"}, "notes_on_the_results": {"notes": ["The remaining notes are on the crystal's structure and ground state.", "The ground state leaves out spin–orbit coupling, which is strong on Ru, and can change or remove the moments, and with them the order and any gap."]}, "run_times": {"this_property": ["Our DFT code, r²SCAN+rVV10 single point with density of states (28 atoms, 48 k-points, 294-point k-mesh for the density of states, spin-polarised): 2.4 min on 16 vCPUs (Intel Xeon)."]}}